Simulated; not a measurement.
{"formula": "CsAuS", "space_group": "Cmcm", "property": "orbital make-up of the electronic states", "method": {"name": "r²SCAN+rVV10, with Löwdin's projections of the states", "program": "our DFT code", "known_error": "In our tests on 61 crystals, our DFT code and VASP agreed within 0.05 eV on a centre and 1 point on a share nine times in ten, but another choice of orbitals often changes a share by 10 to 60% of itself, and typically moves a centre by 0.1 eV, or by 0.3 for an early metal's d and 0.7 for a metal's p."}, "notes": ["Our DFT code projects the states on free atoms' orbitals, made orthogonal by Löwdin's method, and our own script averages over energy, so counts and shares are approximate.", "A shell's centre is the mean energy of the middle 80% of its filled states, over all its element's atoms, and its marks are the means around their 10% and 90% points. Its count includes its share of the bonds, so a formally empty shell has one too.", "Energies are from the valence-band top, and states are counted down to −12 eV, or −17 for Cs 5p and S 3p. A shell may have gaps between its marks, so its centre is a mean and needn't be a level. Weight in a distant band can pull a mark far out, and the centre too.", "The shares of the highest filled and the lowest empty state are means over any states that are degenerate with them. Those within 0.3 eV can differ, since a flatter band nearby can outweigh that state.", "The empty d shell of Cs isn't projected on, so the other atoms' shares take in part of that weight.", "These states are calculated without spin–orbit coupling, which would split Au 5d and Cs 5p.", "The remaining notes are on the crystal's structure and ground state.", "The gap in r²SCAN+rVV10 is typically 20 to 30% too narrow, by our tests.", "With spin–orbit coupling a gap in r²SCAN+rVV10 is usually too narrow, so it needn't be nearer the real one than the gap without."], "caution": "Some of these results are doubtful; see the notes after them.", "structure": {"cell": {"a": 6.92, "b": 8.431, "c": 6.633}, "sites": [["Cs", "4c", 0, 0.377, 0.25], ["Au", "4a", 0, 0, 0], ["S", "4c", 0, 0.8076, 0.25]], "relaxed_in": "r²SCAN+rVV10", "starting_structure": "a calculated one from the Materials Project"}, "values": {"filled_shells": {"Cs 5p": {"electrons_per_atom": 6.0, "centre_eV": -8.61, "lower_mark_eV": -9.1, "upper_mark_eV": -8.2}, "Au 5d": {"electrons_per_atom": 9.6, "centre_eV": -3.49, "lower_mark_eV": -5.0, "upper_mark_eV": -2.1}, "S 3p": {"electrons_per_atom": 5.0, "centre_eV": -2.63, "lower_mark_eV": -5.6, "upper_mark_eV": -0.7}}, "shares_within_0.3_eV_of_the_valence_band_top_percent": {"S 3p": 72, "Au 5d": 23, "the rest": 4}, "shares_within_0.3_eV_of_the_conduction_band_bottom_percent": {"S 3p": 3, "Au 5d": 2, "the rest": 94}, "shares_of_the_highest_filled_state_percent": {"S 3p": 76, "Au 5d": 22, "the rest": 2}, "shares_of_the_lowest_empty_state_percent": {"Au 5d": 1, "S 3p": 1, "the rest": 98}}, "ground_state": {"method": "r²SCAN+rVV10", "program": "our DFT code", "energy_above_hull_meV_per_atom": 0, "magnetic_order": "none"}, "notes_on_the_results": {"notes": ["The highest energy at which Cs 5p holds most of the states is −8.27 eV, and the next band begins 2.10 eV above that.", "The rest of the states lies in shells that aren't named, such as most elements' outer s, or in no orbital, as between the atoms. At the conduction-band bottom it is so large that the named shells are a poor description. Most metals' empty p shells aren't projected on, so their neighbours' counts and shares take in part of that weight.", "The remaining notes are on the crystal's structure and ground state.", "Learned potentials relaxed some other structures of this formula and put them higher, and DFT didn't calculate them, so one may still be lower."]}, "run_times": {"this_property": ["Our DFT code, r²SCAN+rVV10 single point with density of states (6 atoms, 100 k-points, 1,089-point k-mesh for the density of states): 11 s on 16 vCPUs (AMD EPYC)."]}}